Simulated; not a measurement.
{"formula": "NaCdAlF6", "space_group": "Pnma", "property": "Bader charges", "method": {"name": "r²SCAN, with Bader's analysis of the density", "program": "our DFT code", "known_error": "In our tests on over 100 crystals, our DFT code's and VASP's mean charges of an element differed by 0.01 e in the median, and by about 0.3 e at most, in perchlorates, where our DFT code's match a calculation with all the electrons."}, "notes": ["Sites are numbered by element in the order of the structure's list, and are given only where an element's atoms differ by 0.05 e or more.", "A Bader charge is not an oxidation state: in a salt it's usually smaller, and in an alloy it also counts how the atoms share the space.", "Our own script averages the atoms' charges, and gives any maximum of the density on a bond between two like atoms of a non-metal or metalloid to those atoms.", "The remaining notes are on the crystal's structure and ground state.", "The gap of a halide in r²SCAN is typically 25 to 35% too narrow, by our tests."], "structure": {"cell": {"a": 12.444, "b": 3.643, "c": 9.906}, "sites": [["Na", "4c", 0.086, 0.25, 0.175], ["Cd", "4c", 0.3799, 0.25, -0.0019], ["Al", "4c", 0.1638, 0.25, 0.8182], ["F", "4c", 0.0252, 0.25, 0.8529], ["F", "4c", 0.0415, 0.25, 0.4003], ["F", "4c", 0.1436, 0.25, 0.6366], ["F", "4c", 0.1988, 0.25, 0.9949], ["F", "4c", 0.3081, 0.25, 0.7847], ["F", "4c", 0.334, 0.25, 0.3114]], "relaxed_in": "r²SCAN", "starting_structure": "a measured one from the Crystallography Open Database"}, "values": {"mean_charges_e": {"Na": 0.92, "Cd": 1.53, "Al": 2.64, "F": -0.85}, "charges_of_unlike_sites_e": {"F1": -0.88, "F2": -0.77, "F3": -0.83, "F4": -0.85, "F5": -0.85, "F6": -0.9}, "mean_basin_volumes_Å3": {"Na": 8.7, "Cd": 13.7, "Al": 3.0, "F": 14.4}}, "ground_state": {"method": "r²SCAN", "program": "our DFT code", "energy_above_hull_meV_per_atom": 0, "magnetic_order": "none"}, "run_times": {"this_property": ["Our DFT code, r²SCAN single point with Bader charges (36 atoms, 80 k-points): 18 s on 16 vCPUs (AMD EPYC)."]}}